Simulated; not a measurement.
{"formula": "BaYAuSe2S", "space_group": "Cmcm", "property": "orbital make-up of the electronic states", "method": {"name": "r²SCAN+rVV10, with Löwdin's projections of the states", "program": "our DFT code", "known_error": "In our tests on 61 crystals, our DFT code and VASP agreed within 0.05 eV on a centre and 1 point on a share nine times in ten, but another choice of orbitals often changes a share by 10 to 60% of itself, and typically moves a centre by 0.1 eV, or by 0.3 for an early metal's d and 0.7 for a metal's p."}, "notes": ["Our DFT code projects the states on free atoms' orbitals, made orthogonal by Löwdin's method, and our own script averages over energy, so counts and shares are approximate.", "A shell's centre is the mean energy of the middle 80% of its filled states, over all its element's atoms, and its marks are the means around their 10% and 90% points. Its count includes its share of the bonds, so a formally empty shell has one too.", "Energies are from the valence-band top, and states are counted down to −12 eV, or −17 for Ba 5p, Y 4d, Se 4p and S 3p. A shell may have gaps between its marks, so its centre is a mean and needn't be a level. Weight in a distant band can pull a mark far out, and the centre too.", "The shares of the highest filled and the lowest empty state are means over any states that are degenerate with them. Those within 0.3 eV can differ, since a flatter band nearby can outweigh that state.", "The rest of the states lies in shells that aren't named, such as most elements' outer s, or in no orbital, as between the atoms. Most metals' empty p shells aren't projected on, so their neighbours' counts and shares take in part of that weight.", "The empty d shell of Ba is projected on for the shares, and not for the counts.", "The d shells of Ba and Y are wide enough to take in part of the neighbours' states, so their weight in the filled states can be too high.", "These states are calculated without spin–orbit coupling, which would split Au 5d, Ba 5p and Se 4p.", "The remaining notes are on the crystal's structure and ground state.", "The gap in r²SCAN+rVV10 is typically 20 to 30% too narrow, by our tests."], "structure": {"cell": {"a": 4.178, "b": 13.93, "c": 10.431}, "sites": [["Ba", "4c", 0, 0.2577, 0.25], ["Y", "4a", 0, 0, 0], ["Au", "4c", 0, 0.5316, 0.25], ["Se", "8f", 0, 0.3593, 0.5491], ["S", "4c", 0, 0.9264, 0.25]], "relaxed_in": "r²SCAN+rVV10", "starting_structure": "a calculated one from the Open Quantum Materials Database"}, "values": {"filled_shells": {"Ba 5p": {"electrons_per_atom": 6.0, "centre_eV": -12.96, "lower_mark_eV": -13.8, "upper_mark_eV": -12.2}, "Y 4d": {"electrons_per_atom": 1.9, "centre_eV": null, "lower_mark_eV": null, "upper_mark_eV": -1.2}, "Au 5d": {"electrons_per_atom": 9.6, "centre_eV": -3.91, "lower_mark_eV": -5.1, "upper_mark_eV": -1.3}, "Se 4p": {"electrons_per_atom": 4.9, "centre_eV": -2.48, "lower_mark_eV": -4.7, "upper_mark_eV": -0.9}, "S 3p": {"electrons_per_atom": 4.9, "centre_eV": -3.29, "lower_mark_eV": -5.4, "upper_mark_eV": -0.9}}, "shares_within_0.3_eV_of_the_valence_band_top_percent": {"Se 4p": 41, "S 3p": 31, "Au 5d": 22, "Ba 5d": 2, "Y 4d": 1, "the rest": 2}, "shares_within_0.3_eV_of_the_conduction_band_bottom_percent": {"Y 4d": 52, "Ba 5d": 29, "Se 4p": 5, "Au 5d": 4, "S 3p": 3, "the rest": 7}, "shares_of_the_highest_filled_state_percent": {"Se 4p": 43, "S 3p": 33, "Au 5d": 21, "Ba 5d": 1, "the rest": 1}, "shares_of_the_lowest_empty_state_percent": {"Y 4d": 51, "Ba 5d": 30, "Au 5d": 6, "S 3p": 3, "Se 4p": 3, "the rest": 7}}, "ground_state": {"method": "r²SCAN+rVV10", "program": "our DFT code", "energy_above_hull_meV_per_atom": 28, "magnetic_order": "none"}, "notes_on_the_results": {"notes": ["Part of Y 4d lies far down, among the s bands, which pull its lower mark down to −11.4 eV, and can pull its centre too, which comes out at −3.59 eV, so neither is given as a value.", "The highest energy at which Ba 5p holds most of the states is −12.68 eV, with no empty range between that and the next filled states."]}, "run_times": {"this_property": ["Our DFT code, r²SCAN+rVV10 single point with density of states, 2 runs (12 atoms, 108 k-points, 1,176-point k-mesh for the density of states): 33 to 51 s each on 16 vCPUs (AMD EPYC).", "Of these, the runs added for the analysis of the shells (methods run: r²SCAN+rVV10) used 8.8 vCPU-minutes.", "Of these, the runs added for the analysis of the band edges (methods run: r²SCAN+rVV10) used 14 vCPU-minutes.", "A calculation may also rest on runs that weren't added for it."]}}